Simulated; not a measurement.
{"formula": "CaMgSe2", "space_group": "R-3m", "property": "doping limits", "method": {"name": "r²SCAN supercells of the charged native defects, at one k-point, corrected for their size, and set against HSE06's band edges", "program": "VASP 6.6.1, with our DFT code for the band edges and the permittivity, and pydefect 0.10.1 for the correction", "known_error": "Where two crystals' limits differed by 0.75 eV or more, the one with the lower value had reached the higher measured carrier density in 26 of 26 p-type pairs, mostly against three oxides, and 36 of 47 n-type ones, and in wide gaps the limits can be too hopeful by 0.7 eV or more."}, "notes": ["The limits are from vacancies of Ca, Mg and Se; interstitial Ca, Mg and Se; the antisites Se on Ca, Se on Mg, Ca on Se and Mg on Se. Net charges are in brackets, with any spin. With its electrons paired, each is taken at its usual charges, or, if it has none, at growing charges of both signs, up to one that is too great for it, and beyond 4 only as far as its ions' full charges lead. Unpaired electrons are tried where one of those states has a level for them. A listed state needn't be the defect's stable one anywhere in the gap, and at a high charge may include carriers that the host traps beside it. The supercell has 48 atoms, and its images lie 10.7 Å apart. There, at one mean-value k-point, away from Γ, VASP relaxed 74 defect structures with PBEsol, and then, with r²SCAN, each defect's best at each charge that it held. A relaxation stops, often at its first step in the second functional, once it is predicted to gain under 4 meV more in the first or 8 meV in the second, and that gain is counted. One that runs out of steps may have up to 50 meV left. The size correction (after Kumagai and Oba) uses a static permittivity of 13.6 to 13.7 by axis.", "A limit is the Fermi level at which the first of these native defects costs nothing, and says nothing of whether a dopant dissolves or is shallow.", "The remaining notes are on the crystal's structure and ground state.", "The gap in r²SCAN is typically 20 to 30% too narrow, by our tests."], "values": {"host_band_gap_eV": 3.37, "p_type_limit_above_valence_band_eV": -0.25, "n_type_limit_below_conduction_band_eV": 0.47, "growth_for_these_limits": "the best for each doping"}, "structure": {"cell": {"a": 4.034, "c": 19.771}, "sites": [["Ca", "3a", 0, 0, 0], ["Mg", "3b", 0, 0, 0.5], ["Se", "6c", 0, 0, 0.2433]], "relaxed_in": "r²SCAN", "starting_structure": "a calculated one from the Alexandria database"}, "ground_state": {"method": "r²SCAN", "program": "our DFT code", "energy_above_hull_meV_per_atom": 27, "magnetic_order": "none"}, "notes_on_the_results": {"notes": ["Aligned by the mean electrostatic potential, HSE06's valence-band top lies 0.31 eV below r²SCAN's, and its conduction-band bottom 0.15 eV above r²SCAN's, whose gap is 2.90 eV with the supercell's settings. The chemical potentials are bounded by the crystal's competing phases, calculated in our DFT code with r²SCAN at 0 K. Any lower form of its own formula is ignored. These energies put the crystal 27 meV per atom above its competing phases of other formulas, which is within the functional's error, so it is taken as level with them, which narrows the chemical potentials' range or fixes them.", "p-type limit: −0.25 eV, counted from the valence-band top into the gap, and so inside the band. Only with the Fermi level there would the Se vacancy (2+) and Se on Ca (2+) cost nothing. In a gap this wide, the error in that edge leaves it open whether p-type doping is hindered. This is with chemical potentials, counted from the elements at 0 K, of −4.31 eV for Ca, −2.61 eV for Mg and −0.34 eV for Se, in equilibrium with solid CaSe from the Materials Project and solid MgSe from the Materials Project.", "In that growth, with the Fermi level at the valence-band top, the formation energies, in the order in which the donors would pin it, are 0.51 eV for the Se vacancy (2+), 0.51 eV for Se on Ca (2+), 0.87 eV for interstitial Mg (2+), 0.99 eV for Se on Mg (2+), 2.95 eV for Mg on Se (4+), 3.78 eV for Ca on Se (4+), 3.06 eV for Mg on Se (3+, spin 1/2), 1.43 eV for Se on Ca (+, spin 1/2), 4.38 eV for Ca on Se (3+, spin 1/2), 3.42 eV for interstitial Ca (2+), 1.91 eV for Se on Mg (+, spin 1/2), 3.91 eV for Mg on Se (2+), 2.20 eV for the Se vacancy (+, spin 1/2), 6.19 eV for Ca on Se (2+), 5.55 eV for interstitial Ca (+, spin 1/2), 6.16 eV for Mg on Se (+, spin 1/2) and 8.36 eV for Ca on Se (+, spin 1/2). Around the Se vacancy (2+), its 3 nearest Mg (at first 2.78 Å away) move about 0.35 Å outwards, and its 3 nearest Ca (at first 2.93 Å away) move about 0.25 Å outwards.", "n-type limit: 0.47 eV, counted from the conduction-band bottom into the gap. With the Fermi level there, the Ca vacancy (2−) costs nothing. This is with chemical potentials, counted from the elements at 0 K, of −1.70 eV for Ca, 0.00 eV for Mg and −2.95 eV for Se, in equilibrium with elemental Mg, solid CaSe from the Materials Project and solid MgSe from the Materials Project.", "In that growth, with the Fermi level at the conduction-band bottom, the formation energies, in the order in which the acceptors would pin it, are −0.94 eV for the Ca vacancy (2−), −0.44 eV for the Mg vacancy (2−), 2.66 eV for Se on Ca (4−), 2.69 eV for the Se vacancy (3−, spin 1/2), 3.24 eV for Se on Ca (3−, spin 1/2), 2.17 eV for the Se vacancy (2−, spin 1), 4.45 eV for Se on Mg (4−), 3.79 eV for Mg on Se (3−, spin 1/2), 5.09 eV for Mg on Se (4−), 4.33 eV for Se on Mg (3−, spin 1/2), 3.36 eV for Mg on Se (2−), 3.42 eV for Se on Ca (2−), 1.95 eV for the Se vacancy (−, spin 1/2), 7.92 eV for Ca on Se (4−), 4.24 eV for Se on Mg (2−), 6.62 eV for Ca on Se (3−, spin 1/2), 4.52 eV for interstitial Se (2−), 6.05 eV for Ca on Se (2−), 3.31 eV for Mg on Se (−, spin 1/2), 4.94 eV for interstitial Se (−, spin 1/2), 5.46 eV for Se on Ca (−, spin 1/2), 5.86 eV for Ca on Se (−, spin 1/2) and 6.07 eV for Se on Mg (−, spin 1/2). Where a defect costs more at a greater charge, by these energies it never takes that charge with the Fermi level in the gap. Around the Ca vacancy (2−), its 6 nearest Se (at first 2.93 Å away) move about 0.05 Å outwards.", "HSE06 often falls short in a gap this wide. DD-RSH-CAM, a hybrid whose exact exchange follows the crystal's screening in r²SCAN, puts the band edges 3.9 eV apart, by our DFT code and without spin–orbit coupling. With its edges in place of HSE06's, the same defects would give a p-type limit of 0.00 eV and an n-type limit of 0.78 eV. In our tests on four oxides and nitrides, published n-type limits lay within about 0.2 eV of DD-RSH-CAM's, and three p-type ones between the two hybrids'.", "Se on Ca (4+), Se on Ca (3+), Se on Mg (4+) and Se on Mg (3+) are left out, since each doesn't hold that charge here, and takes electrons from the valence band or from distant atoms. Whether a defect holds a charge was tested only in PBEsol or r²SCAN, so a state that is left out might be held with the Fermi level between r²SCAN's band edge and HSE06's. The p-type limit lies beyond r²SCAN's own band edge, so such a state could pin the Fermi level sooner. A hole or an electron in a wide orbital that is made of a band's own states is taken to move with that band's edge from r²SCAN to HSE06. The formation energies above include that change, which is 0.30 eV for Ca on Se (4−) and 0.30 eV for Mg on Se (4−)."]}, "run_times": {"this_property": ["Our DFT code, r²SCAN single point (4 atoms, 108 k-points): 3 s on 4 vCPUs (Intel Xeon).", "Our DFT code, HSE06 single point (4 atoms, 108 k-points): 6 s on 16 vCPUs (Intel Xeon).", "Our DFT code, r²SCAN single point with band energies (4 atoms, 196 k-points, bands at 4 k-points): 4 s on 4 vCPUs (Intel Xeon).", "Our DFT code, r²SCAN DFPT Γ-point phonons, permittivity and Born charges with their ground state (4 atoms, 108 k-points, further k-points of its own for the field's response): 26 s on 4 vCPUs (AMD EPYC).", "pydefect, finite-size charge corrections, 120 runs: 2 to 4 s each on 4 vCPUs, summing to 5.4 min.", "Our DFT code, r²SCAN DFPT permittivity and Born charges with their ground state (4 atoms, 108 k-points, further k-points of its own for the field's response): 21 s on 4 vCPUs (AMD EPYC).", "Our DFT code, RPA@r²SCAN dielectric matrix at one q-point with its ground state (4 atoms, 4 k-points, 834 empty bands, 150 eV screening cutoff): 13 s on 4 vCPUs (Intel Xeon).", "Our DFT code, DD-RSH-CAM single point (4 atoms, 108 k-points): 17 s on 16 vCPUs (Intel Xeon).", "Its runs, timed or not, include those on the perfect crystal, and any on an element, but not those behind its hull of competing phases."]}}